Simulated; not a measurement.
{"formula": "Ag6MnF12", "space_group": "R-3", "property": "plasma frequency and Fermi velocity", "method": {"name": "r²SCAN+U (U = 1.7 eV on Mn)", "program": "The DFT code and BoltzTraP2 26.3.1", "known_error": "In our tests on 28 metals, its plasma frequencies missed the measured ones by 13% in the median and were mostly too high, most of all in the magnets Fe and FeSn, at 1.7 and 2.6 times the measured."}, "notes": ["BoltzTraP2 interpolated the bands from 376 irreducible k-points. The sums over the Fermi surface are at 300 K, without spin–orbit coupling. The plasma frequency is Drude's, unscreened. All electrons are taken to have one mean free path λ, which isn't calculated. Correlations that make electrons heavier are left out.", "These figures depend on the U, and this method can leave a real Mott insulator metallic.", "These are the figures of the magnetic order that is given, and can change much with that order.", "The remaining notes are on the crystal's structure and ground state.", "r²SCAN+U can choose the wrong magnetic order, or give one to a crystal that really has none."], "caution": "The crystal's structure or ground state is in some doubt; see the notes after the results.", "structure": {"cell": {"a": 10.016, "c": 9.534}, "sites": [["Ag", "18f", 0.0436, 0.2476, 0.6531], ["Mn", "3a", 0, 0, 0], ["F", "18f", 0.0224, 0.2342, 0.4001], ["F", "18f", 0.0562, 0.1707, 0.8917]], "relaxed_in": "r²SCAN+U (U = 1.7 eV on Mn)", "starting_structure": "a calculated one from the Alexandria database"}, "values": {"plasma_frequency_eV": 0.67, "rms_fermi_velocity_1e5_m_per_s": 0.77, "resistivity_times_mean_free_path_1e-16_ohm_m2": 91.4, "lowest_plasma_frequency_eV": 0.52, "highest_plasma_frequency_eV": 0.73, "resistivity_times_mean_free_path_along_best_axis_1e-16_ohm_m2": 78.4, "resistivity_times_mean_free_path_along_worst_axis_1e-16_ohm_m2": 137, "spin_polarisation_of_current_percent": 100}, "ground_state": {"method": "r²SCAN+U", "program": "dft", "energy_above_hull_meV_per_atom": 7, "magnetic_order": "ferromagnetic"}, "notes_on_the_results": {"notes": ["The plasma frequency is 0.73 eV in the ab plane and 0.52 along c, with a root mean square of 0.67.", "The resistivity times λ is 78.4 × 10⁻¹⁶ Ω m² in the ab plane and 137 along c, with a harmonic mean of 91.4.", "The mean plasma frequency is 0.67 eV for the majority spin and 0.00 eV for the minority spin, which add in squares. In these sums the two spins have 0.41 and 0.00 states per eV and atom. With one relaxation time, the current's spin polarisation is 100%, in favour of the majority spin.", "The remaining notes are on the crystal's structure and ground state.", "The ground state's Fermi level lies about 0.3 eV below a gap of about 0.9 eV, with 2 holes between them for every 19 atoms.", "The crystal comes out as a metal with its U, which suits insulators: a U favours moments, and an order of charges or orbitals that would open a gap can be missed."]}, "run_times": {"this_property": ["r²SCAN+U single point with band energies, 5 runs (19 atoms, 324 k-points, spin-polarised): from 28 s (bands at 50 k-points) to 77 s (bands at 376 k-points) on 16 vCPUs (AMD EPYC), summing to 4.8 min.", "BoltzTraP2, band interpolation and Boltzmann transport, 3 runs (19 atoms, 9 bands): from 4 s (50 irreducible k-points) to 4 s (376 irreducible k-points) on 4 vCPUs (Intel Xeon), summing to 12 s.", "Together these used 77 vCPU-minutes."]}}